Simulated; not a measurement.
{"formula": "Ag3ZrBr7", "space_group": "Cm", "property": "band gap", "method": {"name": "HSE06, without phonons or spin–orbit coupling, but for the values that name the coupling", "program": "dft", "known_error": "In our tests on nine compounds of Cu with an early transition metal, HSE06 was usually too wide, by 0.3 eV on average, and in two such oxides of Ag it was within 0.25."}, "notes": ["Coordinates of k are in the reciprocal axes of the conventional cell."], "caution": "The crystal's structure or ground state is in some doubt; see the notes after the results.", "structure": {"cell": {"a": 14.615, "b": 7.615, "c": 7.422, "beta": 128.4}, "sites": [["Ag", "2a", 0, 0, 0], ["Ag", "4b", 0.2579, 0.1964, 0.9727], ["Zr", "2a", 0.6359, 0, 0.2765], ["Br", "2a", 0.0717, 0, 0.7545], ["Br", "2a", 0.749, 0, 0.7507], ["Br", "2a", 0.5304, 0, 0.8517], ["Br", "4b", 0.2771, 0.2479, 0.3745], ["Br", "4b", 0.4923, 0.239, 1.2508]], "relaxed_in": "r²SCAN+rVV10", "starting_structure": "a calculated one from the Alexandria database"}, "values": {"band_gap_eV": 2.96, "gap_type": "indirect", "valence_top_at": "zone-boundary point k = (1, 0, 0)", "conduction_bottom_at": "zone-boundary point k = (0.5, 0.5, −0.5)", "least_direct_gap_eV": 3.05, "least_direct_gap_at": "zone-boundary point k = (1, 0, 0)", "band_gap_with_spin_orbit_eV": 2.95}, "ground_state": {"method": "r²SCAN+rVV10", "program": "dft", "energy_above_hull_meV_per_atom": 49, "band_gap_eV": 2.14, "magnetic_order": "none"}, "notes_on_the_results": {"notes": ["The gap with spin–orbit coupling is HSE06's, less the 0.01 eV that the coupling takes from the gap in r²SCAN on this structure.", "The remaining notes are on the crystal's structure and ground state.", "The crystal's relaxation moved far from the starting structure."]}, "run_times": {"this_property": ["HSE06 single point with band energies (11 atoms, 3×3×3 k-mesh, bands at 5 k-points): 34 s on 16 vCPUs (Intel Xeon).", "r²SCAN single point, 2 runs (11 atoms): 23 s (3×3×3 k-mesh) and 44 s (5×5×5 k-mesh) on 4 vCPUs (Intel Xeon).", "r²SCAN single point with band energies (11 atoms, 3×3×3 k-mesh, bands at 77 k-points): 13 s on 16 vCPUs (Intel Xeon).", "r²SCAN single point with band energies (11 atoms, 3×3×3 k-mesh, bands at 12 k-points): 27 s on 4 vCPUs (Intel Xeon).", "r²SCAN+SOC single point with band energies (11 atoms, 3×3×3 k-mesh, with a search for the band edges over many further k-points): 77 s on 16 vCPUs (Intel Xeon).", "Together these used 39 vCPU-minutes.", "Of these, the runs added for a study of the band edges with spin–orbit coupling (methods run: r²SCAN, r²SCAN+SOC) used 30 vCPU-minutes.", "A calculation may also rest on runs that weren't added for it."]}}